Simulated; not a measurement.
{"formula": "Li2Cu2PuS4", "space_group": "C2/m", "property": "effective masses", "method": {"name": "r²SCAN without spin–orbit coupling or phonons, as the bare bands' conductivity masses, averaged over each edge's carriers at 300 K", "program": "The DFT code and BoltzTraP2 26.3.1", "known_error": "We have no test on magnets or on bands as narrow as its electrons', whose masses depend strongly on the functional, and whose real carriers often hop as small polarons."}, "notes": ["A carrier's mass is the harmonic mean over directions.", "The distance to the next band is the least at one k-point, among the states within 0.1 eV of the edge.", "A density-of-states mass is that of one band with both spins which would hold as many carriers.", "The moments are held in their order, which a real crystal may have lost at 300 K. Another order, even of nearly the same energy, can halve or double a heavy mass.", "In reality an actinide's 5f bands are much changed by spin–orbit coupling and by correlation, which are left out, so the figures for any edge that is made of them are only a rough guide.", "Coordinates of k are in the reciprocal axes of the conventional cell.", "The remaining notes are on the crystal's structure and ground state.", "A partly filled 5f shell has several states in r²SCAN, and a calculation can end in one that is up to 0.1 eV per atom above the lowest, with another gap and another ranking of the magnetic orders.", "r²SCAN puts the filled 5f levels of plutonium too high and the empty ones too low, so the real gap may be much wider than r²SCAN's.", "r²SCAN can choose the wrong magnetic order, or give one to a crystal that really has none."], "caution": "Some of these results are doubtful; see the notes after them.", "values": {"electron_mass_mₑ": 5.4, "electron_masses_by_direction_mₑ": {"along b": 3.4, "at 5° from the normal to the bc plane": 4.5, "at 5° from c": 26}, "electron_density_of_states_mass_mₑ": 8.0, "effective_density_of_conduction_states_at_300_K_per_cm3": 5.7e+20, "conduction_bottom_at": "near k = (1.02, 0.47, −0.48)", "distance_to_the_next_conduction_band_of_its_spin_eV": 0.05, "distance_to_the_conduction_bottom_of_the_other_spin_eV": 1.47, "hole_mass_mₑ": 1.4, "hole_masses_by_direction_mₑ": {"along b": 0.59, "at 10° from [10−1]": 2.6, "at 28° from the normal to the bc plane": 8.7}, "hole_density_of_states_mass_mₑ": 2.9, "effective_density_of_valence_states_at_300_K_per_cm3": 1.2e+20, "valence_top_at": "near k = (0.52, 0, −0.1)", "distance_to_the_next_valence_band_of_its_spin_eV": 0.0, "distance_to_the_valence_top_of_the_other_spin_eV": 0.07}, "structure": {"cell": {"a": 14.22, "b": 3.776, "c": 7.441, "beta": 123.17}, "sites": [["Li", "4i", 0.1431, 0, 0.5573], ["Cu", "4i", 0.3235, 0, 0.0324], ["Pu", "2a", 0, 0, 0], ["S", "4i", 0.2255, 0, 0.2021], ["S", "4i", 0.4865, 0, 0.7263]], "relaxed_in": "r²SCAN", "starting_structure": "a calculated one from the Open Quantum Materials Database"}, "ground_state": {"method": "r²SCAN", "program": "dft", "energy_above_hull_meV_per_atom": 20, "magnetic_order": "ferromagnetic", "kind_of_order_is_decided_in_this_method": false}, "notes_on_the_results": {"notes": ["HSE06 puts the conduction bottom near k = (1, 0.33, 0), so the electrons' masses may differ from these.", "HSE06 puts the valence top at Γ, so the holes' masses may differ from these.", "The gap of these bands, 0.26 eV, is well under HSE06's, 0.88, so their edges may be other states than the real ones, or have other shapes.", "The remaining notes are on the crystal's structure and ground state.", "The ground state's moments on plutonium are the spins alone, without the orbital moments that spin–orbit coupling brings. The real moments on plutonium, and their order, may be quite different, or they may vanish.", "The magnetic order is undecided, since the states that were compared may fill their orbitals differently."]}, "run_times": {"this_property": ["r²SCAN single point with band energies, 6 runs (9 atoms, 240 k-points, spin-polarised): from 13 s (bands at 2 k-points) to 59 s (bands at 286 k-points) on 16 vCPUs, summing to 3.2 min.", "BoltzTraP2, band interpolation and Boltzmann transport (9 atoms, 9 bands, 589 irreducible k-points): 8 s on 4 vCPUs (AMD EPYC).", "Together these used 51 vCPU-minutes."]}}